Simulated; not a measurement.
{"material": "amorphous Al₂O₃", "defect": "interstitial Cl", "method": "These results are calculated by density functional theory, in the hybrid HSE06 unless a key names another functional. The film is modelled by 6 periodic cells, with no surface, which were chosen from 8 for a low energy and a wide gap. First the learned potential PET-MAD-S 1.6 quenched them from the melt at about 60 K/ps, with springs to keep hot anions from pairing. r²SCAN then aged each by keeping whichever of over 100 local disturbances lowered it, and r²SCAN+rVV10 relaxed it to zero stress. Plain r²SCAN then relaxed its atoms once more. Each site is a random hollow of a cell. The film only relaxes about the defect, and isn't melted or annealed with it, so an impurity that was there during growth may be bonded otherwise. The search can move the defect by a bond or more, and to another place at each charge. Our plane-wave PAW DFT code relaxed each charge at fixed volume and spin, first in r²SCAN (500 eV) from distorted starts and from the neighbouring charges' structures, and then in HSE06 (450 eV) from the best of those, at the k-point (¼, ¼, ¼), with Γ too for the band edges. Spin–orbit coupling and zero-point motion are left out. Charged cells have Kumagai and Oba's correction, and vertical levels that of Gake et al., both in our own code, with the film's dielectric constants from perturbation theory in r²SCAN, at Γ in one to three of its cells.", "known_error": "In our tests, mostly on vacancies, H and main-group guests in oxides and nitrides, a site's thermodynamic level in HSE06 moved by 0.05 eV in VASP at the same structures (root mean square), by 0.2 in a cell four times as large, and by 0.2 with 60% more starts, which moved a mean of six sites by 0.1. Most hardly moved, and a few by 1 eV or more. Those starts moved HSE06's vertical levels by 0.4 eV, and formation energies in both HSE06 and r²SCAN by 0.2, apart from two sites in Si₃N₄. Where we compared them, HSE06's gaps of such cells lay from about 1.5 eV under measured ones (SiO₂ and AlN) to about 1 over (Nb₂O₅), so whether a level near an edge is in a real film's gap isn't settled.", "check_against_measurements": "In HSE06, eleven vertical levels in amorphous oxides were 0.9 eV from measured absorption, photoemission and detrapping energies (root mean square), which misses our bar of 0.6, though an absorption also has the attraction that these leave out. The error in a change was 1.2 eV, against 2.1 for predicting none. HSE06's thermodynamic levels in two silicate glasses failed against redox potentials in melts: under 80% of pairs were in order, and changes were worse than predicting none. A melt compensates each charge and these cells don't, and the errors follow the defect's charge, by about 1 eV for each unit.", "definitions": "A level is the Fermi level at which two relaxed charges are equal in energy, whatever barrier lies between them. A vertical level keeps the atoms of its first charge, and has no attraction between electron and hole. Each method's edges are its own highest filled and lowest empty levels of the same cell with nothing added. They can be tail states, and they and the film's own traps can lie on the miscoordinated atoms that a fast quench leaves. U is the level at which a charge gains an electron less that at which it loses one. It is given only at sites where every carrier is on or beside the defect, so its mean needn't be the difference of the mean levels. A carrier counts as spread if under about half of it lies in a sphere of 15 atoms' volume. So small a cell can't hold a shallow, hydrogen-like state. A state with no unpaired electron is spin-restricted. Each method has its own state of each charge, which is the lowest that it found, except that one with a spread carrier has to be 0.7 eV lower to count, and one with a carrier trapped elsewhere 0.5 eV. Charges that weren't tried can be lower, as the film itself can trap further carriers. A bond is any contact within 0.45 Å of the covalent radii's sum that no third atom bridges at over 80°. Formation energies have the Fermi level at the method's own valence edge, and exchange atoms with Cl₂ molecules. They leave out what the glass itself gained, where undoing the defect shows a gain. An atom's spin or share is that in its Voronoi cell.", "charges_tried": ["+1", "0", "−1"], "site": "5 of 6", "place_angstrom": [7.67, 7.15, 8.3], "the_host_cells_atoms_by_number_of_bonds_in_r2scan": {"Al": {"4": 24, "5": 18, "6": 2}, "O": {"2": 4, "3": 58, "4": 4}}, "structure_before_relaxing_made_from_the_r2scan_host": {"lattice_angstrom": [[10.76, 0.053, -0.124], [0.053, 10.451, 0.085], [-0.123, 0.085, 10.452]], "positions_angstrom": {"Al1": [5.57, 2.21, 2.63], "Al2": [6.56, 7.58, 10.44], "Al3": [8.26, 2.24, 7.97], "Al4": [1.29, 0.27, 4.81], "Al5": [3.82, 8.8, 1.04], "Al6": [1.55, 2.89, 6.32], "Al7": [9.18, 9.46, 0.87], "Al8": [4.74, 8.93, 8.48], "Al9": [1.46, 7.59, 5.53], "Al10": [5.71, 5.03, 8.74], "Al11": [4.79, 2.95, 6.31], "Al12": [0.52, 2.79, 3.82], "Al13": [7.01, 4.79, 1.19], "Al14": [9.42, 7.19, 7.05], "Al15": [5.37, 8.27, 4.06], "Al16": [2.75, 3.85, 2.06], "Al17": [10.48, 10.25, 8.64], "Al18": [10.44, 5.08, 5.86], "Al19": [2.83, 6.94, 2.74], "Al20": [4.54, 10.47, 5.92], "Al21": [7.46, 10.22, 8.78], "Al22": [10.41, 4.63, 1.31], "Al23": [8.62, 9.51, 6.16], "Al24": [3.4, 6.16, 10.21], "Al25": [3.14, 4.82, 4.74], "Al26": [3.12, 3.59, 9.37], "Al27": [5.78, 2.25, 10.0], "Al28": [2.93, 1.21, 8.31], "Al29": [8.92, 5.18, 9.27], "Al30": [6.13, 7.31, 6.44], "Al31": [8.54, 0.95, 3.16], "Al32": [6.01, 5.14, 3.85], "Al33": [3.06, 6.56, 7.48], "Al34": [6.32, 10.14, 1.97], "Al35": [1.05, 0.19, 1.58], "Al36": [1.97, 8.87, 8.66], "Al37": [7.49, 4.44, 6.65], "Al38": [0.41, 7.01, 9.93], "Al39": [7.26, 1.35, 5.45], "Al40": [3.32, 0.72, 3.01], "Al41": [8.61, 3.69, 3.66], "Al42": [7.81, 7.52, 2.64], "Al43": [0.09, 2.44, 9.64], "Al44": [0.0, 8.19, 3.4], "O45": [5.49, 1.46, 5.67], "O46": [1.37, 1.04, 3.14], "O47": [6.76, 8.82, 3.2], "O48": [6.01, 1.39, 1.1], "O49": [0.59, 1.65, 5.54], "O50": [2.71, 6.13, 5.79], "O51": [1.42, 7.17, 3.69], "O52": [3.29, 5.27, 3.04], "O53": [8.05, 2.66, 6.27], "O54": [7.42, 4.56, 4.71], "O55": [8.45, 0.11, 4.7], "O56": [7.04, 1.45, 9.08], "O57": [8.14, 3.91, 8.41], "O58": [0.55, 8.76, 9.71], "O59": [2.18, 8.19, 7.05], "O60": [5.66, 6.67, 4.78], "O61": [8.12, 8.06, 0.96], "O62": [2.06, 6.72, 9.09], "O63": [5.58, 8.93, 0.88], "O64": [3.78, 5.03, 8.49], "O65": [10.69, 9.37, 1.88], "O66": [9.83, 6.63, 8.74], "O67": [9.94, 9.14, 7.24], "O68": [5.09, 0.41, 3.1], "O69": [5.96, 3.98, 10.24], "O70": [1.73, 2.61, 9.02], "O71": [7.2, 2.04, 3.66], "O72": [0.63, 9.15, 4.82], "O73": [3.06, 0.19, 4.79], "O74": [4.6, 7.49, 7.51], "O75": [3.69, 2.42, 2.53], "O76": [8.96, 9.92, 9.63], "O77": [0.31, 1.04, 0.32], "O78": [3.44, 9.02, 9.66], "O79": [9.87, 1.58, 8.32], "O80": [6.56, 5.89, 7.41], "O81": [1.49, 0.12, 8.21], "O82": [6.68, 6.2, 2.35], "O83": [2.82, 10.17, 1.64], "O84": [3.09, 4.43, 0.42], "O85": [3.17, 2.38, 6.88], "O86": [5.46, 9.03, 5.64], "O87": [3.96, 8.22, 3.06], "O88": [7.87, 7.94, 6.38], "O89": [8.11, 0.08, 1.75], "O90": [8.69, 4.37, 1.95], "O91": [10.12, 4.03, 10.1], "O92": [0.2, 6.18, 1.0], "O93": [7.58, 5.92, 10.23], "O94": [5.14, 6.53, 10.01], "O95": [4.21, 10.43, 7.67], "O96": [2.98, 7.2, 1.03], "O97": [8.94, 5.47, 6.64], "O98": [10.19, 4.22, 4.36], "O99": [4.72, 4.14, 5.0], "O100": [0.75, 4.2, 7.04], "O101": [7.59, 0.22, 7.0], "O102": [0.03, 6.78, 6.06], "O103": [9.26, 7.51, 3.5], "O104": [5.93, 3.94, 2.46], "O105": [5.82, 3.59, 7.51], "O106": [4.11, 2.1, 9.4], "O107": [0.99, 3.67, 2.22], "O108": [6.44, 8.82, 8.99], "O109": [2.01, 3.51, 4.68], "O110": [9.7, 2.19, 3.15], "Cl111": [7.67, 7.15, 8.3]}}, "gap_in_hse06_ev": 5.31, "gap_in_r2scan_ev": 4.22, "levels": [{"charges": "+1/0", "above_valence_edge_in_hse06_ev": 2.52, "below_conduction_edge_in_hse06_ev": 2.79, "above_valence_edge_in_r2scan_ev": 1.51}, {"charges": "0/−1", "above_valence_edge_in_hse06_ev": 1.36, "below_conduction_edge_in_hse06_ev": 3.95, "above_valence_edge_in_r2scan_ev": 0.47}, {"charges": "+1/−1", "above_valence_edge_in_hse06_ev": 1.94, "below_conduction_edge_in_hse06_ev": 3.37, "above_valence_edge_in_r2scan_ev": 0.99}], "vertical_levels": [{"from_charge": "0", "to_charge": "+1", "above_valence_edge_in_hse06_ev": -0.67, "below_conduction_edge_in_hse06_ev": 5.99, "notes_on_hse06": ["Here it lies within the valence band."]}, {"from_charge": "0", "to_charge": "−1", "above_valence_edge_in_hse06_ev": 4.01, "below_conduction_edge_in_hse06_ev": 1.31}], "u_by_charge_in_hse06_ev": {"0": -1.16}, "states_in_hse06": [{"charge": "+1", "unpaired_electrons": 0, "carriers": "on or beside the defect", "lowest_of_the_charges_tried_at_fermi_levels": "below 1.94 eV", "formation_energy_in_hse06_ev": 0.19, "formation_energy_in_r2scan_ev": 0.96, "correction_included_in_hse06_ev": 0.38, "bonds_of_the_added_Cl": "O at 1.61, Al at 2.41, Al at 2.53 Å", "new_bonds_between_anions": ["O93–Cl111 at 1.61 Å"], "unpaired_electrons_tried_in_either_method": [0, 2], "starts": {"HSE06": 1, "r²SCAN": 20}, "largest_force_ev_per_angstrom": 0.03, "relaxed_positions_of_atoms_that_moved_over_0.15_angstrom": {"Al2": [6.26, 8.02, 10.58], "Al6": [1.48, 2.93, 6.45], "Al10": [5.81, 4.78, 8.48], "Al18": [10.46, 5.17, 5.64], "Al22": [10.34, 4.54, 1.08], "Al29": [9.88, 4.73, 8.28], "Al37": [7.62, 4.38, 6.48], "Al38": [0.56, 6.94, 9.96], "Al43": [0.22, 2.26, 9.57], "O56": [7.15, 1.52, 9.18], "O57": [8.31, 3.91, 8.25], "O61": [7.97, 8.1, 0.97], "O62": [2.19, 6.65, 9.07], "O63": [5.44, 9.21, 0.94], "O64": [3.95, 5.01, 8.48], "O66": [10.21, 6.46, 8.56], "O69": [6.06, 4.07, 10.16], "O70": [1.8, 2.64, 8.85], "O74": [4.75, 7.47, 7.59], "O77": [0.38, 0.92, 0.27], "O80": [6.42, 5.63, 7.03], "O82": [6.81, 6.11, 2.42], "O90": [8.71, 4.12, 1.88], "O91": [10.41, 3.92, 9.86], "O93": [8.14, 5.68, 10.58], "O94": [5.03, 6.79, 10.47], "O96": [2.72, 7.27, 1.0], "O100": [0.4, 4.15, 7.13], "O105": [5.89, 3.3, 7.52], "O108": [6.32, 9.06, 9.08], "O109": [1.85, 3.71, 4.85], "Cl111": [7.54, 6.43, 9.3]}}, {"charge": "0", "unpaired_electrons": 1, "carriers": "on or beside the defect", "formation_energy_in_hse06_ev": 2.71, "formation_energy_in_r2scan_ev": 2.47, "bonds_of_the_added_Cl": "Al at 2.27, Al at 2.37 Å", "atoms_with_most_spin": [{"atom": "O93", "spin": 0.62, "from_the_added_atom_angstrom": 2.2, "bonds": "Al at 1.80, Al at 1.84 Å"}, {"atom": "Cl111", "spin": 0.27}], "unpaired_electrons_tried_in_either_method": [1], "starts": {"HSE06": 1, "r²SCAN": 18}, "largest_force_ev_per_angstrom": 0.026, "relaxed_positions_of_atoms_that_moved_over_0.15_angstrom": {"Al2": [6.24, 8.12, 10.58], "Al5": [3.8, 8.67, 0.95], "Al8": [4.67, 9.04, 8.37], "Al10": [5.92, 4.73, 8.5], "Al13": [7.11, 4.68, 1.27], "Al19": [2.71, 6.9, 2.65], "Al21": [7.47, 10.37, 8.85], "Al29": [9.2, 5.06, 9.17], "Al30": [6.1, 7.2, 6.33], "Al34": [6.33, 10.3, 2.04], "Al37": [7.68, 4.49, 6.4], "Al38": [0.58, 6.98, 10.03], "Al43": [0.19, 2.33, 9.57], "O48": [6.08, 1.54, 1.16], "O54": [7.54, 4.57, 4.6], "O56": [7.18, 1.56, 9.22], "O57": [8.04, 4.04, 8.32], "O61": [7.97, 8.12, 0.94], "O63": [5.46, 9.34, 0.92], "O64": [4.0, 5.09, 8.62], "O66": [10.07, 6.54, 8.72], "O74": [4.75, 7.47, 7.57], "O77": [0.36, 0.86, 0.17], "O80": [6.31, 5.49, 6.89], "O82": [6.82, 6.11, 2.38], "O86": [5.36, 8.97, 5.55], "O87": [3.96, 8.09, 2.87], "O90": [8.75, 4.11, 1.99], "O91": [10.22, 3.87, 10.04], "O93": [8.25, 5.52, 10.63], "O94": [4.81, 7.1, 10.66], "O95": [4.13, 10.48, 7.53], "O96": [2.55, 7.24, 0.96], "O105": [5.69, 3.16, 7.75], "O108": [6.25, 9.2, 9.08], "O110": [9.76, 2.08, 3.27], "Cl111": [7.15, 6.66, 9.09]}}, {"charge": "−1", "unpaired_electrons": 0, "lowest_of_the_charges_tried_at_fermi_levels": "above 1.94 eV", "formation_energy_in_hse06_ev": 4.06, "formation_energy_in_r2scan_ev": 2.94, "correction_included_in_hse06_ev": 0.08, "bonds_of_the_added_Cl": "Al at 2.32, Al at 2.36, Al at 2.55 Å", "unpaired_electrons_tried_in_either_method": [0], "starts": {"HSE06": 1, "r²SCAN": 12}, "largest_force_ev_per_angstrom": 0.009, "relaxed_positions_of_atoms_that_moved_over_0.15_angstrom": {"Al2": [6.55, 7.26, 10.87], "Al3": [8.42, 2.43, 7.93], "Al8": [4.8, 9.27, 8.62], "Al13": [7.0, 4.6, 1.14], "Al21": [7.47, 10.53, 8.92], "Al27": [5.8, 1.98, 9.86], "Al33": [3.15, 6.67, 7.54], "O56": [7.46, 1.8, 9.22], "O57": [8.23, 4.12, 8.24], "O61": [8.21, 7.99, 1.06], "O63": [5.6, 8.75, 0.93], "O69": [5.96, 3.82, 10.19], "O74": [4.64, 7.69, 7.65], "O76": [9.0, 10.05, 9.72], "O80": [6.4, 5.84, 7.31], "O82": [6.69, 6.24, 2.18], "O88": [7.84, 7.97, 6.23], "O93": [7.64, 5.76, 10.32], "O94": [5.17, 6.36, 10.13], "O95": [3.94, 10.43, 7.53], "O97": [8.86, 5.61, 6.4], "O100": [0.6, 4.2, 6.99], "O108": [5.79, 10.54, 9.33], "Cl111": [7.1, 8.2, 8.83]}}]}